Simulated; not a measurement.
{"reaction": "[Rh(H₂O)₆]³⁺ + C₂H₂N₃⁻ ⇌ [Rh(C₂H₃N₃)(OH)(H₂O)₄]²⁺ + H₂O", "what": "Binding of C₂H₂N₃⁻, to give Rh(III) with 1 × 1,2,4-triazole, at a net charge of +2", "ligand": {"name": "1,2,4-triazole", "as_a_neutral_molecule": "C₂H₃N₃", "SMILES_without_its_movable_protons,_and_with_its_donors_numbered": "c1[n:3]c[n-:1][n:2]1"}, "about": "An equilibrium in water at 25 °C and infinite dilution, of the sort that decides what wet etches, cleans and polishes dissolve and keep in solution. A complex here has one central atom, and is given in its lowest form found, with whatever number of bound waters that has. Ions and ligands are crossed to fill series, so many of these species would really precipitate, polymerise or react further, or form too slowly to be seen, and none of that is considered.", "series": ["Binding of C₂H₂N₃⁻, to give M(III) with 1 × 1,2,4-triazole, at a net charge of +2", "Binding of L, with a charge of −1, to give Rh(III) with 1 × L, at a net charge of +2", "Binding of C₂H₂N₃⁻, to give Rh(III) with n × 1,2,4-triazole, at a net charge of +3 − n"], "method": {"solvent": "There are two models of the water, both inside a continuum. The fuller one gives each solute 12 explicit outer waters, beyond any that are bound to its centre. The other has no outer waters. The continuum has no hydrogen bonds, and hydrates small or highly charged ions too weakly, so without outer waters a reaction that neutralises charge is often too favourable by many powers of ten.", "structures": "The learned potential OrbMol-v2, with a cheap continuum and corrections from DFT, searched the number of bound waters, the donors, the protons' places, the shape and the conformation. The lowest forms were then relaxed in B3LYP-D4 by PySCF, in C-PCM water with SMD's radii, with def2-SVP on H to F, def2-TZVP on heavier atoms (less the main groups' f functions), and diffuse functions on N, chalcogens and halogens. They were ranked by their free energy in ωB97M-V, the main method, less 8 kJ/mol for each bound water, which is our estimate of its gain from outer waters. The lowest was given outer waters, as were any close second and any likely form with one or two more bound waters, which may last only among outer ones. The lowest of those was then taken, by that method and the potential's vibrations, or by DFT's own where those were in doubt. It's used in every method. The model with no outer waters uses the form from which that cluster was begun, which needn't be its own lowest. Except under its clusters, a species is described below as it is with no outer waters.", "outer_waters": "The learned potential searched about 250 arrangements of the outer waters on that form, and B3LYP-D4 relaxed the whole of the likeliest cluster in which the solute keeps its protons and ligands. Its vibrations are from one-sided differences of DFT's forces, less the potential's estimate of their anharmonic error. A solute X has the chemical potential of X(H₂O)₁₂, less that of (H₂O)₁₂ at a twelfth of the liquid's concentration. One minimum so stands for the liquid's many arrangements. Bound waters may come off as it relaxes, which leaves more than 12 outer ones, and those further ones are subtracted at water's own chemical potential. The solute's conformation isn't searched again among the waters, so it may keep an inner hydrogen bond that they would really open. A free ligand, or an ion with only water's ligands, usually has the mean of two or three independent searches. Any CCSD(T) value with outer waters is ωB97M-V's, plus what CCSD(T) changes in the reaction without them, in which each proton is for this counted as H₃O⁺ less H₂O. There is none if a species has another form among the waters.", "free_energies": "All methods share the terms for nuclear motion: a rigid rotor with B3LYP-D4's unscaled harmonic vibrations, from differences of its forces, with Grimme's free-rotor entropy for modes under about 100 cm⁻¹. Small imaginary wavenumbers, which waters' nearly free turns often give, count as real. The terms include the spin's multiplicity and the symmetry number, which for a complex and its clusters is that of its donors on the nearest ideal polyhedron, halved if it's chiral and its ligand isn't. A linear complex has the whole molecule's, if that is larger. Other forms, conformers and orbital degeneracy aren't counted. Solutes are at 1 mol/L, and water is the pure liquid.", "energies": "Final energies are single points by PySCF, in the def2-TZVPD basis with density fitting, in SMD's continuum of water at 25 °C, with SMD18's radii for Br and I and at least 2 Å for each metal. Elements past Kr have def2's scalar-relativistic core potentials, and there is no other relativity, no spin–orbit coupling and no counterpoise correction. The second continuum is C-PCM, with 1.2 times the van der Waals radii (1.32 Å for H, and at least 2.4 Å for metals) and no surface tensions. The values in a vacuum are on the same structures. There most ions with two or more negative charges don't bind their last electrons, which only the basis holds in. CCSD(T) is a composite estimate of its basis limit in a vacuum, with ωB97M-V's solvation energy added: Hartree–Fock in quadruple zeta, MP2's correlation extrapolated from triple and quadruple zeta (both by PySCF), and Psi4's DLPNO-CCSD(T) less its local MP2 in triple zeta, with its normal cut-offs, but for a tight one on pairs and looser ones on triples. The bases are jun-cc-pV(n+d)Z for H, B to F and Al to Cl, cc-pwCVnZ for the d block, and aug-cc-pwCVnZ less its highest diffuse shell for the heavier p block, with core potentials from Cu on. The d block's outer cores and the heavier p block's d shells are correlated, and other cores are frozen. On 14 small reactions of ours, the local approximation was 0.014 eV (0.6% of their mean size) from canonical CCSD(T) on average, and at most 0.04 eV (3%), and bound every complex a little too weakly.", "water": "With outer waters, a water molecule's chemical potential is the step from (H₂O)₁₂ to (H₂O)₁₃, by the means of about 16 searches of each. Without them, it's that of one molecule in the continuum, at 55.34 mol/L.", "properties": "Charges, spins and Wiberg's bond orders are of ωB97M-V's orbitals in SMD, in intrinsic atomic orbitals that are built on the free atoms' Hartree–Fock orbitals. The frontier levels are that calculation's too, where the lowest empty one is often a diffuse state, and the dipole is about the centre of mass.", "tests": "Of 464 species that were searched again with twice the starts, 13 came out over 14 kJ/mol lower with outer waters, which is 2.5 powers of ten in a constant, and 13 as much higher. The largest fall was 25 kJ/mol. Of 925 searches of outer waters on ions that had several, 1 ended over 25 kJ/mol above their middle one, or the lower of two. Such a stray is left out, but wouldn't be noticed in a complex with a ligand, which nearly always has only one. In 189 reactions with no outer waters, ωB97M-V/def2-QZVPPD was 2.9 kJ/mol from the main method on average (4.2% of their free energies' mean size). In 189 reactions with no outer waters, ωB97M-V by Psi4 was 0.9 kJ/mol from the main method on average (1.3% of their free energies' mean size).", "runs": "The runs below include those on rival forms, whose warnings needn't apply to the forms that are used."}, "results": [{"model": "with 12 outer waters", "equation": "[Rh(H₂O)₆]³⁺ + C₂H₂N₃⁻ ⇌ [Rh(C₂H₃N₃)(OH)(H₂O)₄]²⁺ + H₂O", "known_error": "Against 553 binding constants that were measured, or follow from measured constants, ωB97M-V's values with 12 outer waters were 2.5 powers of ten off on average (50% of their mean size), with a mean error of +1.8. The other methods' average misses were: PBE0-D3(BJ) 3.3, r²SCAN-D4 2.9, CCSD(T) 2.5 (on 131). Between like-charged cases that differ only in the ion or the ligand, the 2741 changes were off by 67% of their measured mean size, and 92% of the 1754 of a power of ten or more had the right sign. Within one oxidation state, the 2708 changes were off by 67% of their measured mean size, and 92% of the 1736 of a power of ten or more had the right sign. The check of ωB97M-V, whose marks were 2 powers of ten, 50% and 85%, was missed. For the 270 with a ligand that we class, like this one, as binding by one donor, the mean error was +0.3, with a standard deviation of 1.9. For the 51 with this case's charges, the mean error was +0.3, with a standard deviation of 2.1. Too few have this ion or this ligand to give an error for those.", "scatter": "Independent searches of one solute's outer waters scatter by about 6 kJ/mol, which here is a standard deviation of about 1.3 in the value.", "log₁₀ K of binding": {"ωB97M-V": 16.5, "PBE0-D3(BJ)": 17.6, "r²SCAN-D4": 17.8, "CCSD(T)": 18.9}, "agreement": "The 4 methods agree in sign, and span 2.4, or 15% of ωB97M-V's value. They share the structures and the model of the water, whose errors aren't in that spread."}, {"model": "with no outer waters", "equation": "[Rh(H₂O)₆]³⁺ + C₂H₂N₃⁻ ⇌ [Rh(C₂H₃N₃)(OH)(H₂O)₄]²⁺ + H₂O", "known_error": "Against 553 binding constants that were measured, or follow from measured constants, ωB97M-V's values with no outer waters were 9.3 powers of ten off on average (185% of their mean size), with a mean error of +9.3. The other methods' average misses were: PBE0-D3(BJ) 10.0, r²SCAN-D4 10.1, LC-ωPBE-D3(BJ) 10.4, CCSD(T) 9.1 (on 188). Between like-charged cases that differ only in the ion or the ligand, the 2741 changes were off by 121% of their measured mean size, and 93% of the 1754 of a power of ten or more had the right sign. Within one oxidation state, the 2708 changes were off by 120% of their measured mean size, and 93% of the 1736 of a power of ten or more had the right sign. The check of ωB97M-V, whose marks were 2 powers of ten, 50% and 85%, was missed. For the 270 with a ligand that we class, like this one, as binding by one donor, the mean error was +6.9, with a standard deviation of 5.1. For the 51 with this case's charges, the mean error was +10.5, with a standard deviation of 5.4. Too few have this ion or this ligand to give an error for those.", "log₁₀ K of binding": {"ωB97M-V": 27.8, "PBE0-D3(BJ)": 30.0, "r²SCAN-D4": 30.3, "LC-ωPBE-D3(BJ)": 30.2, "CCSD(T)": 30.1}, "agreement": "The 5 methods agree in sign, and span 2.5, or 9% of ωB97M-V's value. They share the structures and the model of the water, whose errors aren't in that spread.", "in_another_continuum": {"ωB97M-V in C-PCM": 39.0}}], "free_energy's_parts_kJ_per_mol": {"ωB97M-V energy in a vacuum": -1551.7, "ωB97M-V SMD solvation": 1390.1, "B3LYP-D4 nuclear motion, with spin and symmetry": 3.0, "total with no outer waters": -158.6, "ωB97M-V change to the model with outer waters": 64.3, "total with 12 outer waters": -94.2}, "species": [{"species": "[Rh(H₂O)₆]³⁺", "spin": "singlet", "spins_tried": ["singlet"], "coordination_number": 6, "shape": "octahedral", "bonds_to_the_centre": [{"donor": "H₂O", "B3LYP-D4_lengths_Å": [2.039, 2.039, 2.04, 2.04, 2.041, 2.042], "ωB97M-V_bond_orders": [0.37, 0.37, 0.37, 0.37, 0.37, 0.37]}], "ωB97M-V_charges_e": {"Rh": 1.47, "H₂O, on average": 0.26}, "most_positive_proton": {"on": "O", "ωB97M-V_charge_e": 0.458, "B3LYP-D4_bond_length_Å": 0.976}, "ωB97M-V_levels_eV": {"highest filled": -11.937, "lowest empty": -0.807}, "ωB97M-V_dipole_D": 5.54, "ωB97M-V_SMD_solvation_energy_kJ_per_mol": -2022.3, "CCSD_T1_diagnostic": 0.0169, "B3LYP-D4_zero_point_energy_kJ_per_mol": 412.5, "symmetry_number": 24, "searched": {"relaxations by the learned potential": 264, "constitutions ranked by DFT": 4, "forms that DFT began to relax": 5}, "its_clusters_with_outer_waters": [{"hydrogen_bonds_given_to_the_outer_waters": 12, "hydrogen_bonds_taken_from_them": 3, "ωB97M-V_charge_on_them_e": 1.0, "B3LYP-D4_bonds_to_the_centre_Å": {"H₂O": [2.039, 2.041, 2.051, 2.056, 2.058, 2.059]}, "ωB97M-V_chemical_potential_less_that_with_no_outer_waters_kJ_per_mol": -100.4}, {"hydrogen_bonds_given_to_the_outer_waters": 12, "hydrogen_bonds_taken_from_them": 4, "ωB97M-V_charge_on_them_e": 0.99, "B3LYP-D4_bonds_to_the_centre_Å": {"H₂O": [2.039, 2.042, 2.045, 2.051, 2.061, 2.067]}, "ωB97M-V_chemical_potential_less_that_with_no_outer_waters_kJ_per_mol": -102.0}, {"hydrogen_bonds_given_to_the_outer_waters": 12, "hydrogen_bonds_taken_from_them": 3, "ωB97M-V_charge_on_them_e": 1.0, "B3LYP-D4_bonds_to_the_centre_Å": {"H₂O": [2.043, 2.046, 2.048, 2.051, 2.059, 2.06]}, "ωB97M-V_chemical_potential_less_that_with_no_outer_waters_kJ_per_mol": -105.0}]}, {"species": "C₂H₂N₃⁻", "spin": "singlet", "ωB97M-V_most_negative_donor's_charge_e": -0.59, "ωB97M-V_levels_eV": {"highest filled": -8.718, "lowest empty": 1.542}, "ωB97M-V_dipole_D": 2.23, "ωB97M-V_SMD_solvation_energy_kJ_per_mol": -270.0, "CCSD_T1_diagnostic": 0.0133, "B3LYP-D4_zero_point_energy_kJ_per_mol": 122.0, "symmetry_number": 2, "searched": {"relaxations by the learned potential": 132, "constitutions ranked by DFT": 1, "forms that DFT began to relax": 1}, "its_clusters_with_outer_waters": [{"hydrogen_bonds_given_to_the_outer_waters": 0, "hydrogen_bonds_taken_from_them": 5, "ωB97M-V_charge_on_them_e": -0.41, "ωB97M-V_chemical_potential_less_that_with_no_outer_waters_kJ_per_mol": -3.3}, {"hydrogen_bonds_given_to_the_outer_waters": 0, "hydrogen_bonds_taken_from_them": 5, "ωB97M-V_charge_on_them_e": -0.39, "ωB97M-V_chemical_potential_less_that_with_no_outer_waters_kJ_per_mol": -5.6}, {"hydrogen_bonds_given_to_the_outer_waters": 0, "hydrogen_bonds_taken_from_them": 5, "ωB97M-V_charge_on_them_e": -0.4, "ωB97M-V_chemical_potential_less_that_with_no_outer_waters_kJ_per_mol": -9.1}]}, {"species": "[Rh(C₂H₃N₃)(OH)(H₂O)₄]²⁺", "spin": "singlet", "spins_tried": ["singlet"], "coordination_number": 6, "shape": "octahedral", "opposite_each_other": ["H₂O and H₂O", "H₂O and OH", "H₂O and ring N (like atom 1) of C₂H₃N₃"], "bonds_to_the_centre": [{"donor": "ring N (like atom 1) of C₂H₃N₃", "B3LYP-D4_lengths_Å": [1.991], "ωB97M-V_bond_orders": [0.49]}, {"donor": "OH", "B3LYP-D4_lengths_Å": [1.964], "ωB97M-V_bond_orders": [0.61]}, {"donor": "H₂O", "B3LYP-D4_lengths_Å": [2.051, 2.057, 2.097, 2.134], "ωB97M-V_bond_orders": [0.36, 0.34, 0.27, 0.24]}], "ωB97M-V_charges_e": {"Rh": 1.34, "C₂H₃N₃": 0.4, "H₂O, on average": 0.2, "OH": -0.52}, "the_ligands'_movable_protons_are_on": {"ring N (like atom 3)": 1}, "most_positive_proton": {"on": "O", "ωB97M-V_charge_e": 0.449, "B3LYP-D4_bond_length_Å": 0.975}, "ωB97M-V_levels_eV": {"highest filled": -10.106, "lowest empty": 0.057}, "ωB97M-V_dipole_D": 7.43, "ωB97M-V_SMD_solvation_energy_kJ_per_mol": -871.3, "CCSD_T1_diagnostic": 0.0183, "B3LYP-D4_zero_point_energy_kJ_per_mol": 469.5, "symmetry_number": 1, "searched": {"relaxations by the learned potential": 176, "constitutions ranked by DFT": 14, "forms that DFT began to relax": 9}, "B3LYP-D4_harmonic_wavenumbers_cm⁻¹": "31 46 78 96 105 118 139 153 176 184 188 194 203 220 263 295 310 344 385 410 448 459 574 594 616 627 671 688 700 750 754 756 817 882 908 913 970 983 1001 1091 1128 1173 1238 1358 1453 1555 1574 1582 1587 1592 1596 3291 3302 3417 3570 3682 3706 3723 3726 3755 3772 3778 3796", "B3LYP-D4_atoms_Å": "Rh 0.000 0.000 0.000; C -0.324 0.556 -3.978; N -0.899 -0.677 -3.962; C -0.900 -1.093 -2.679; N -0.346 -0.138 -1.956; N 0.020 0.899 -2.761; H -0.180 1.154 -4.876; H -1.290 -2.041 -2.317; O -0.968 -1.783 0.341; O -1.823 1.087 0.224; O 0.940 1.782 -0.385; O 0.412 0.239 2.042; O 1.683 -1.004 -0.134; H -1.263 -1.194 -4.765; H -0.318 -2.511 0.306; H -1.375 -1.833 1.225; H -2.554 0.552 0.579; H -1.734 1.841 0.832; H 1.894 1.730 -0.194; H 0.860 1.914 -1.363; H 1.204 -0.263 2.309; H -0.304 -0.072 2.624; H 1.974 -1.013 -1.060", "its_clusters_with_outer_waters": [{"hydrogen_bonds_given_to_the_outer_waters": 9, "hydrogen_bonds_taken_from_them": 4, "ωB97M-V_charge_on_them_e": 0.5, "B3LYP-D4_bonds_to_the_centre_Å": {"ring N (like atom 1) of C₂H₃N₃": [1.998], "OH": [2.018], "H₂O": [2.056, 2.059, 2.084, 2.084]}, "ωB97M-V_chemical_potential_less_that_with_no_outer_waters_kJ_per_mol": -53.1}], "the_first_cluster's_B3LYP-D4_atoms_Å": "Rh 0.000 0.000 0.000; C -0.923 1.498 -3.667; N -0.965 0.182 -4.001; C -0.666 -0.499 -2.879; N -0.452 0.374 -1.910; N -0.614 1.635 -2.398; H -1.119 2.312 -4.361; H -0.614 -1.581 -2.790; O -1.334 -1.567 0.025; O -1.569 1.264 0.534; O 1.377 1.525 0.073; O 0.499 -0.365 1.990; O 1.504 -1.230 -0.545; H -1.185 -0.228 -4.941; H -0.903 -2.413 0.363; H -2.047 -1.361 0.681; H -2.237 0.763 1.061; H -1.328 2.086 1.067; H 2.127 1.326 -0.554; H 1.010 2.423 -0.188; H 0.969 -1.241 2.081; H -0.222 -0.306 2.676; H 1.160 -1.922 -1.131; O -1.276 0.110 3.929; H -1.156 -0.413 4.736; H -0.864 0.991 4.112; O 0.241 3.757 -0.734; H 0.852 4.361 -1.219; H -0.190 3.187 -1.415; O -1.549 -0.842 -6.493; H -2.331 -1.417 -6.505; H -0.837 -1.389 -6.864; O -3.012 -0.542 1.912; H -3.964 -0.581 2.085; H -2.564 -0.368 2.771; O -0.984 3.475 1.781; H -0.377 3.790 1.082; H -0.446 3.237 2.570; O 0.171 2.452 4.077; H 0.263 2.997 4.873; H 1.074 2.113 3.872; O -0.235 -3.791 0.938; H 0.584 -3.509 1.398; H -0.788 -4.200 1.622; O 2.070 -2.474 1.734; H 2.061 -2.064 0.825; H 2.853 -2.103 2.207; O 3.160 0.507 -1.621; H 4.061 0.393 -1.285; H 2.650 -0.296 -1.309; O 2.467 1.217 3.095; H 1.801 0.717 2.567; H 2.870 1.834 2.464; O 1.958 5.435 -2.085; H 1.972 6.336 -1.726; H 2.881 5.139 -2.034; O 4.079 -1.107 3.067; H 4.278 -1.404 3.968; H 3.596 -0.257 3.179"}], "run_times": ["a search by a learned potential (OrbMol-v2, with a cheap continuum), with single points by B3LYP-D4 in C-PCM water in PySCF, 3 runs (3 to 19 atoms): 18 to 146 s each on 8 vCPUs (AMD EPYC).", "relaxation of the likeliest forms by B3LYP-D4 in C-PCM water, in PySCF, 2 runs (19 to 23 atoms): 352 to 719 s each on 8 vCPUs (AMD EPYC).", "a search by a learned potential (OrbMol-v2, with a cheap continuum), with single points and forces by B3LYP-D4 in C-PCM water in PySCF, 2 runs (19 to 23 atoms): 122 to 634 s each on 8 vCPUs (AMD EPYC).", "relaxation of the likeliest forms by B3LYP-D4 in C-PCM water, in PySCF, 2 runs (3 to 7 atoms): 17 to 32 s each on 4 vCPUs (AMD EPYC).", "vibrations by B3LYP-D4 in C-PCM water, in PySCF, 2 runs (3 to 7 atoms): 5 to 80 s each on 4 vCPUs (AMD EPYC).", "def2-TZVPD single points in PySCF, in four functionals in SMD water, and in ωB97M-V also in C-PCM and a vacuum, 10 runs (3 to 23 atoms): 11 to 1,542 s each on 4 vCPUs (AMD EPYC).", "vibrations by B3LYP-D4 in C-PCM water, in PySCF, 2 runs (19 to 23 atoms): 204 to 744 s each on 16 vCPUs (AMD EPYC, Intel Xeon).", "a search of outer waters by a learned potential (OrbMol-v2, with a cheap continuum), 7 runs (43 to 59 atoms): 498 to 1,168 s each on 32 vCPUs (AMD EPYC, Intel Xeon).", "relaxation with outer waters by B3LYP-D4 in C-PCM water, in PySCF, 7 runs (43 to 59 atoms): 467 to 1,600 s each on 16 vCPUs (AMD EPYC, Intel Xeon).", "vibrations with outer waters by B3LYP-D4 in C-PCM water, in PySCF, 12 runs (43 to 59 atoms): 1,155 to 3,843 s each on 32 vCPUs (AMD EPYC, Intel Xeon).", "def2-TZVPD single points in PySCF, in three functionals in SMD water, 6 runs (43 to 55 atoms): 516 to 1,508 s each on 16 vCPUs (AMD EPYC).", "def2-TZVPD single points in PySCF, in three functionals in SMD water (59 atoms): 936 s on 32 vCPUs (AMD EPYC)."]}